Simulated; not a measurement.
{"material": "amorphous SiO₂/largely crystalline HfO₂ with an oxide layer of 75% Li and 25% Ba", "family": "dipole layers between amorphous silica and largely crystalline hafnia", "design": {"dopant": "Li", "codopant": "Ba", "share": 25}, "added_cations_1e14_per_cm2": {"Ba": 1.81, "Li": 5.44}, "method": "Learned potentials made this structure. NEP89 quenched the two films, and PET-MAD relaxed them, and then, with every mass set to 25 u, melted the middle of the stack at 5000 K, held it at 3200 K for 4.5 ps, cooled it to 1400 K in 9 ps and then to 100 K, and relaxed it. r²SCAN at 500 eV (PAW, Γ point, dipole correction) then relaxed it for up to 12 steps, towards 0.12 eV/Å. Atoms tagged 0 stayed where the potentials put them, and those tagged 2 moved as one body. The undoped stacks' and crystalline oxides' values were calculated beforehand in the DFT code, with the same PAW files. A threshold shift is the vacuum step of a blank, which is the same stack with a layer of HfO₂, less this stack's.", "check_against_measurements": "This method missed its check: for six elements, differences between mean shifts were 0.32 V off, where 0.25 was allowed and predicting no change gives 0.44. That supports a large change's direction, and not its size. The other quantities are unchecked. No measured shift was compared for Ba. No measured shift was compared for Li.", "limits": "There is no silicon channel, gate metal or fixed charge, and the layer was put at the interface by hand. The potentials have no explicit long-range electrostatics. PET-MAD's energies favour large dipoles more than r²SCAN's do, so it probably exaggerates differences between layers. The slab's free faces can set its gap. The melt's height is fixed by an assumed volume for each oxide, which the added thickness mostly repeats.", "note": "This is one small glass. Its step scatters from glass to glass by 0.6 to 1.2 V, depending on the layer, so only the mean of many is a prediction. A state's shares are as the DFT code divides it among the atoms, and another division would give other shares.", "zero_of_the_shifts": "The blank only adds HfO₂ to HfO₂, which should shift nothing, yet its vacuum step lies 0.26 ± 0.05 V from that of the stack with no layer, for an unknown cause. So the zero of these shifts is unsure by about that much, and those from the blank were mostly more negative than the measured ones.", "threshold_shift_of_all_cells_V": {"mean": -1.077, "standard_error": 0.077, "cells": 126, "mean_from_the_stack_with_no_layer": -0.805}, "r2SCAN": {"vacuum_step_hafnia_less_silica_eV": 0.006, "slab_gap_eV": 4.058, "highest_filled_state_shares": {"O": 0.96, "Si": 0.0, "Hf": 0.04, "Li": 0.0, "Ba": 0.0}, "lowest_empty_state_shares": {"O": 0.66, "Si": 0.26, "Hf": 0.01, "Li": 0.06, "Ba": 0.02}, "threshold_shift_V": -1.847, "largest_force_left_eV_per_angstrom": 0.099, "dopants": {"Ba": {"effective_coordination_number": 5.19, "oxygen_bond_angstrom": 2.768, "share_of_its_oxygens_on_Si": 0.6, "share_of_its_oxygens_on_Hf": 0.7}, "Li": {"effective_coordination_number": 3.24, "oxygen_bond_angstrom": 1.929, "share_of_its_oxygens_on_Si": 0.84, "share_of_its_oxygens_on_Hf": 0.32}}, "Si_O_Si_bridges": 40, "oxygens_on_one_Si": 17, "O_O_bonds": 0}, "structure_from_the_learned_potentials": {"cell_angstrom": [10.5, 10.5, 28.0], "elements": "O Si O Si O O Si Si O Si O Si O O O O Si O O O O Si Si O O O Si O O O O O Si O O O O Si O O O O Si O O Si Si Si O O O Si O O Si O O O O O O Si Si O O O O O Si Si Si Si O Hf O O Hf O O O Hf Hf O O O Hf O Hf O Hf O O Hf O O O O Hf O O O O O Hf Hf O O Hf Hf O O Hf Hf O Hf O O Hf O O O O O O O O Hf O Hf O Hf O O O O O O Hf O O O Hf Hf Hf Li Li Li Li O O Li O O Li Ba Ba O", "tags": "0011100001111100010101111001100101010111011010111111001101100000000000111122222221121211112122221211111121212222222221211112222111221212111121111111111111111", "positions_angstrom": [[10.264, 2.8, 5.34], [2.263, 7.018, 6.884], [3.777, 9.268, 16.505], [9.383, 1.063, 13.914], [0.776, 4.725, 15.298], [3.798, 2.827, 8.129], [10.419, 5.594, 7.38], [8.931, 3.667, 5.848], [3.517, 6.931, 5.881], [5.411, 9.342, 16.46], [6.394, 2.717, 9.117], [4.791, 2.742, 9.425], [8.036, 4.354, 10.431], [4.339, 9.198, 10.216], [2.628, 7.058, 8.464], [5.298, 7.05, 7.705], [6.586, 6.3, 8.297], [1.856, 8.82, 13.142], [7.691, 7.498, 8.362], [8.477, 6.813, 10.718], [1.378, 5.684, 6.701], [1.425, 10.205, 12.503], [6.932, 0.629, 12.02], [8.989, 2.2, 9.652], [0.885, 10.277, 10.924], [4.754, 1.205, 6.188], [3.985, 2.627, 6.525], [9.192, 9.242, 9.338], [3.449, 4.174, 15.292], [5.816, 10.239, 8.158], [1.142, 0.468, 5.97], [6.354, 5.372, 12.086], [9.658, 3.0, 8.41], [5.457, 0.281, 12.62], [2.437, 2.69, 5.976], [4.389, 2.706, 13.126], [10.167, 6.987, 8.156], [7.988, 5.509, 11.577], [4.507, 1.23, 9.995], [6.815, 10.37, 10.546], [7.506, 3.908, 5.062], [3.938, 6.396, 11.309], [5.352, 10.308, 9.78], [3.308, 9.922, 7.28], [0.301, 0.404, 13.438], [5.055, 7.336, 6.118], [0.301, 9.365, 9.72], [9.2, 7.528, 9.402], [5.988, 5.874, 9.699], [7.059, 2.22, 11.613], [0.315, 7.833, 10.26], [2.216, 4.772, 16.133], [1.452, 8.335, 6.376], [1.031, 9.946, 8.376], [5.096, 5.388, 10.958], [2.788, 0.621, 12.162], [5.306, 8.948, 5.894], [4.536, 3.899, 10.516], [6.122, 8.228, 15.44], [5.923, 6.235, 5.252], [10.247, 4.506, 8.562], [1.723, 9.815, 6.955], [6.281, 4.722, 5.823], [6.855, 5.044, 7.313], [4.933, 3.802, 5.895], [8.547, 2.899, 7.231], [9.44, 5.187, 6.158], [0.447, 2.175, 7.825], [0.943, 2.064, 6.255], [4.836, 10.209, 6.852], [4.082, 1.159, 13.022], [7.6, 2.844, 10.208], [2.366, 6.353, 16.555], [10.17, 0.497, 17.748], [0.581, 6.405, 22.874], [0.575, 8.846, 22.936], [9.33, 2.458, 22.513], [2.326, 6.454, 20.916], [4.076, 6.404, 22.873], [2.327, 1.206, 20.932], [2.326, 7.7, 22.505], [4.513, 2.49, 15.424], [0.478, 2.271, 18.237], [9.327, 9.179, 21.123], [9.074, 0.672, 15.483], [5.829, 2.458, 22.514], [3.774, 0.731, 14.528], [7.415, 1.779, 16.252], [3.615, 7.758, 18.81], [2.314, 6.05, 18.658], [5.824, 6.458, 20.915], [9.401, 2.652, 13.777], [0.58, 5.041, 21.398], [2.327, 3.924, 21.116], [7.578, 8.847, 22.938], [0.578, 3.603, 22.932], [7.62, 7.344, 19.139], [9.327, 7.702, 22.506], [8.458, 1.615, 18.047], [6.07, 8.781, 17.836], [1.048, 7.68, 18.492], [3.521, 0.125, 19.134], [6.496, 2.605, 14.682], [9.603, 7.108, 18.912], [4.077, 10.293, 21.414], [0.643, 10.207, 19.255], [9.33, 6.454, 20.919], [9.385, 4.5, 14.697], [7.579, 10.294, 21.416], [5.829, 3.929, 21.119], [7.579, 1.161, 22.891], [2.328, 2.456, 22.514], [0.577, 10.293, 21.414], [9.331, 3.924, 21.114], [7.581, 5.041, 21.395], [0.581, 1.159, 22.89], [4.076, 8.845, 22.934], [9.353, 3.732, 18.3], [4.079, 1.159, 22.889], [5.819, 2.928, 17.066], [1.17, 10.089, 16.707], [8.743, 3.518, 16.367], [4.243, 2.894, 19.378], [5.829, 9.183, 21.126], [7.581, 3.603, 22.928], [5.828, 1.21, 20.932], [5.827, 7.701, 22.505], [2.273, 4.17, 17.672], [5.575, 7.216, 18.996], [9.116, 5.712, 17.654], [4.077, 5.04, 21.397], [2.326, 9.179, 21.123], [7.619, 4.151, 19.292], [9.328, 1.205, 20.933], [0.435, 5.198, 19.296], [7.576, 6.406, 22.869], [9.113, 8.428, 17.266], [2.681, 2.048, 18.709], [4.259, 5.414, 19.292], [6.012, 0.332, 16.193], [4.077, 3.602, 22.93], [7.563, 7.203, 16.698], [2.437, 9.281, 18.21], [5.703, 4.021, 18.657], [4.132, 7.537, 9.356], [7.611, 9.467, 8.407], [6.136, 3.394, 13.052], [2.711, 0.252, 15.868], [8.55, 6.321, 15.218], [8.903, 5.194, 12.824], [1.897, 6.754, 10.094], [3.252, 1.765, 16.869], [6.089, 5.905, 17.556], [2.864, 0.111, 10.278], [0.438, 7.876, 15.391], [4.316, 8.017, 13.334], [8.203, 0.324, 12.951]]}, "structure_after_r2SCAN": {"cell_angstrom": [10.5, 10.5, 28.0], "elements": "O Si O Si O O Si Si O Si O Si O O O O Si O O O O Si Si O O O Si O O O O O Si O O O O Si O O O O Si O O Si Si Si O O O Si O O Si O O O O O O Si Si O O O O O Si Si Si Si O Hf O O Hf O O O Hf Hf O O O Hf O Hf O Hf O O Hf O O O O Hf O O O O O Hf Hf O O Hf Hf O O Hf Hf O Hf O O Hf O O O O O O O O Hf O Hf O Hf O O O O O O Hf O O O Hf Hf Hf Li Li Li Li O O Li O O Li Ba Ba O", "tags": "0011100001111100010101111001100101010111011010111111001101100000000000111122222221121211112122221211111121212222222221211112222111221212111121111111111111111", "positions_angstrom": [[10.264, 2.8, 5.34], [2.263, 7.018, 6.884], [3.504, 9.393, 16.448], [9.229, 1.185, 13.911], [0.546, 4.887, 15.24], [3.798, 2.827, 8.129], [10.419, 5.594, 7.38], [8.931, 3.667, 5.848], [3.517, 6.931, 5.881], [5.133, 9.462, 16.408], [6.386, 2.749, 9.091], [4.787, 2.766, 9.42], [8.008, 4.408, 10.408], [4.283, 9.232, 10.194], [2.628, 7.058, 8.464], [5.298, 7.05, 7.705], [6.586, 6.3, 8.297], [1.683, 8.947, 13.125], [7.691, 7.498, 8.362], [8.44, 6.872, 10.699], [1.378, 5.684, 6.701], [1.281, 10.339, 12.486], [6.822, 0.712, 12.028], [8.971, 2.237, 9.662], [0.75, 10.37, 10.9], [4.754, 1.205, 6.188], [3.985, 2.627, 6.525], [9.164, 9.267, 9.282], [3.217, 4.325, 15.232], [5.816, 10.239, 8.158], [1.142, 0.468, 5.97], [6.297, 5.413, 12.058], [9.658, 3.0, 8.41], [5.327, 0.41, 12.598], [2.437, 2.69, 5.976], [4.2, 2.834, 13.054], [10.167, 6.987, 8.156], [7.929, 5.571, 11.55], [4.49, 1.257, 9.982], [6.755, 10.401, 10.577], [7.506, 3.908, 5.062], [3.876, 6.441, 11.248], [5.318, 10.332, 9.779], [3.308, 9.922, 7.28], [0.167, 0.571, 13.41], [5.055, 7.336, 6.118], [0.252, 9.406, 9.708], [9.191, 7.553, 9.388], [5.961, 5.905, 9.69], [6.986, 2.288, 11.586], [0.289, 7.878, 10.25], [1.982, 4.929, 16.073], [1.452, 8.335, 6.376], [1.031, 9.946, 8.376], [5.044, 5.429, 10.937], [2.666, 0.708, 12.104], [5.306, 8.948, 5.894], [4.51, 3.935, 10.486], [5.837, 8.358, 15.368], [5.923, 6.235, 5.252], [10.247, 4.506, 8.562], [1.723, 9.815, 6.955], [6.281, 4.722, 5.823], [6.855, 5.044, 7.313], [4.933, 3.802, 5.895], [8.547, 2.899, 7.231], [9.44, 5.187, 6.158], [0.447, 2.175, 7.825], [0.943, 2.064, 6.255], [4.836, 10.209, 6.852], [3.937, 1.28, 12.982], [7.576, 2.893, 10.199], [2.133, 6.506, 16.493], [9.895, 0.619, 17.689], [0.266, 6.506, 22.815], [0.26, 8.947, 22.876], [9.015, 2.559, 22.453], [2.011, 6.555, 20.856], [3.761, 6.504, 22.813], [2.012, 1.307, 20.872], [2.011, 7.801, 22.445], [4.268, 2.631, 15.392], [0.212, 2.387, 18.183], [9.012, 9.28, 21.063], [8.888, 0.793, 15.47], [5.514, 2.559, 22.454], [3.597, 0.848, 14.476], [7.163, 1.883, 16.215], [3.315, 7.879, 18.774], [2.016, 6.164, 18.61], [5.509, 6.559, 20.855], [9.207, 2.767, 13.751], [0.264, 5.142, 21.338], [2.012, 4.025, 21.056], [7.263, 8.948, 22.878], [0.263, 3.704, 22.872], [7.322, 7.452, 19.064], [9.012, 7.803, 22.446], [8.182, 1.731, 18.013], [5.781, 8.881, 17.776], [0.746, 7.779, 18.408], [3.214, 0.242, 19.059], [6.288, 2.708, 14.635], [9.303, 7.213, 18.852], [3.762, 10.394, 21.354], [0.337, 10.297, 19.196], [9.015, 6.555, 20.859], [9.161, 4.613, 14.701], [7.264, 10.395, 21.356], [5.514, 4.03, 21.059], [7.264, 1.262, 22.831], [2.013, 2.557, 22.454], [0.262, 10.394, 21.355], [9.016, 4.025, 21.054], [7.266, 5.142, 21.335], [0.266, 1.26, 22.831], [3.76, 8.946, 22.874], [9.072, 3.842, 18.279], [3.764, 1.26, 22.83], [5.569, 3.041, 17.008], [0.907, 10.224, 16.656], [8.508, 3.611, 16.332], [3.94, 3.004, 19.296], [5.514, 9.284, 21.066], [7.266, 3.704, 22.869], [5.513, 1.311, 20.872], [5.512, 7.802, 22.445], [1.986, 4.313, 17.599], [5.269, 7.327, 18.943], [8.804, 5.814, 17.605], [3.762, 5.141, 21.337], [2.011, 9.28, 21.063], [7.307, 4.262, 19.232], [9.013, 1.306, 20.873], [0.126, 5.292, 19.236], [7.261, 6.507, 22.809], [8.821, 8.517, 17.19], [2.393, 2.147, 18.637], [3.95, 5.526, 19.23], [5.762, 0.441, 16.155], [3.762, 3.702, 22.87], [7.269, 7.293, 16.648], [2.14, 9.384, 18.158], [5.401, 4.14, 18.597], [4.124, 7.542, 9.378], [7.594, 9.451, 8.356], [5.971, 3.49, 13.022], [2.462, 0.374, 15.797], [8.256, 6.406, 15.16], [8.843, 5.3, 12.797], [1.908, 6.767, 10.137], [2.989, 1.902, 16.787], [5.78, 6.016, 17.498], [2.802, 0.154, 10.262], [0.164, 8.003, 15.332], [4.15, 8.157, 13.315], [8.079, 0.386, 12.965]]}, "run_times": ["melt and quench of 2 cells with the learned potential PET-MAD, 64 runs (157 atoms): 1,957 to 4,808 s each on 4 vCPUs (AMD EPYC, Intel Xeon).", "r²SCAN relaxation, 126 runs (157 atoms): 85 to 944 s each on 16 vCPUs (AMD EPYC, Intel Xeon).", "HSE06 single point, 4 runs (157 atoms): 383 to 562 s each on 16 vCPUs (AMD EPYC)."]}